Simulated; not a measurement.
{"series": "Guests put into the same voids of amorphous Mo₂C, in which only the guest changes", "guest": "La", "host": "amorphous Mo₂C", "what": "One extra La atom, put in turn into each cell's roomiest void and the roomiest that lies 4.5 Å or more from that, and the lowest way that was found out of the place in which it comes to rest. That can be the site of a host atom, which it has pushed away. These are single hops, often uphill or with neighbours moving too, and not a path across the film.", "method": "Plane-wave PAW DFT in our DFT code, in neutral cells at the host's own lattice, with a Gaussian smearing of 0.1 eV and no vibrational terms. r²SCAN relaxed the atoms to about 0.025 eV/Å, and ran climbing-image elastic bands to 0.06, at the one k-point (¼, ¼, ¼) and without the program's default test that a top has only one unstable direction. Its energies are single points with a search for lower electronic states, on a shifted 2×2×2 mesh, with a smooth cutoff centred on 510 eV, and are extrapolated to no smearing. PBEsol and RPBE have the same structures, scaled to the host's volume in that functional, with no relaxation or search of their own, so a very low barrier can come out negative. They start from r²SCAN's state, or for a foreign guest from V to Ni afresh, with a moment on it.", "search": "The learned potential PET-MAD-S 1.6 let the guest fall, up to six times, to any lower state that it found within 2 Å or behind a barrier under 0.3 eV. It then pulled it in up to 16 directions until it rested in a well 2 Å or more away, and relaxed up to six of those paths. r²SCAN ran up to four of the lowest. From r²SCAN's start, another learned potential then made bands to up to 32 points around the guest, and r²SCAN ran up to three of the lowest. Where r²SCAN met a lower start, both searches proposed again from there, for up to six rounds in all. r²SCAN's lowest band from the last start that moves the guest 1.8 Å or more is given, with any that ends in a well preferred.", "definitions": "The solution energy is the cell's with the guest, less the host's and that of an atom of the guest's element. Where the host relaxed to a lower state once the guest was taken out, that state is the reference (host_settled_by_eV). The barrier is the path's top over its start, and the top over the element is the sum of those two. Any settling of the glass along the path counts in its top and end. Where the guest's resting place includes the chief moves of a still lower state, which the same cell reached once a guest was taken out in another run, that one is the reference (host_settled_in_another_run_by_eV). An element's reference is its crystal, relaxed in each functional: double hexagonal close-packed La. A rate is (kT/h) exp(−barrier/kT), with that prefactor assumed, for a guest that is already at the start. It ignores the hop back, and so is no rate of diffusion. Neighbours lie within 0.45 Å of the sum of the two covalent radii. Charges and volumes are Bader's, and are null where the program warned of unstable basins at or beside the guest, and for Be, whose charges proved erratic. Moments are Hirshfeld's, and in a host that is otherwise no magnet a small one on the cell alone may be an artefact. atoms_near lists those within 3.6 Å of the guest, by their x, y and z from it in Å. band is at the one k-point, and gives each image's distance of the guest from its start in Å, and its energy in eV. Of the other bands, an unfinished one was usually stopped as too high, so its top is no saddle, and one to no well ends under 0.05 eV below its top. band's_warnings are the program's own codes. estimated_change_at_a_relaxed_volume_eV comes from the pressures and the bulk modulus, and isn't included in any value.", "lab_check": "This missed its check. It rests on three loose measurements of Cu's activation energy, with a mark of 25% on average. The last probably includes the energy of solution, and our mean top over the element is 58% under it. We found no value that we could use for amorphous Ta–N, Ta–Si–N, Ti–Si–N, W–N or a carbide. In 32 scored cases in metallic glasses the same barrier was on average 53% off, and too low in all. So these single hops' barriers and rates shouldn't be taken for those of long-range diffusion. No solution energy was checked.", "known_errors": "Sites differ, so in nitrides and carbides a case's mean solution energy has a standard error of about 0.24 eV (34% of its typical size), and its mean barrier one of 0.23 eV (18%). In other hosts those are 0.16 eV (26%) and 0.18 eV (16%). A missed path leaves a barrier too high, and a missed site leaves a solution energy too high and usually its barrier too low. A settling of the glass that no run exposed counts as binding, and leaves a solution energy too low. The later rounds of the search lowered the first round's top by over 0.1 eV in 161 of 791 voids. In 5% of hops the motion across the top is chiefly the host's, so the barrier of the guest's own step may differ. In 15 cases, a search twice as hard from another seed moved 90 solution energies by a mean of 0.24 eV (31% of their mean size): 22 down and 14 up by over 0.1 eV, and at worst by 2.0. It moved 88 barriers by a mean of 0.29 eV (22% of their mean size): 22 down and 24 up by over 0.1 eV, and at worst by 2.5. It moved those 15 cases' mean barriers by a mean of 0.16 eV (12% of their mean size). Going from the one k-point to the mesh moved 1309 barriers of voids and vacancies by a mean of 0.05 eV (5% of their mean size), and a 3×3×3 mesh then moved 16 voids' barriers by a mean of 0.02 eV (1% of their mean size). VASP's r²SCAN, on the same structures, differed from 23 barriers by a mean of 0.005 eV (0.5% of their mean size). The test of a top's order left 13 voids' barriers unchanged, 12 of them in metallic glasses. Three more, in trial cells of nitrides, gave no comparison, as the repeat found a lower start. No larger cell was tried.", "the_host": {"cells": "3 periodic cells with no surface, chosen from four or five for a low energy and no strong Bragg peak, though so small a cell can be partly ordered or demixed. Learned potentials quenched them from the melt (NEP89, under 1 GPa, at about 40 and 200 K/ps). The learned PET-MAD-S 1.6 annealed each briefly and kept whichever of 470 or more local disturbances, swaps of unlike atoms among them, lowered it, and r²SCAN relaxed it to about zero stress. Such a glass can still settle further, and a deposited film can be more porous, less pure or crystalline.", "atoms_in_a_cell": {"C": 36, "Mo": 72}, "in_r²SCAN_without_spin": {"density_g_cm3": 9.02, "one_cell's_rough_bulk_modulus_GPa": 280, "states_at_the_Fermi_level_per_eV_and_atom": 0.53, "mean_Bader_charges_e": {"C": -1.48, "Mo": 0.74}}}, "over_the_voids": {"solution_energy_eV": {"count": 6, "mean": {"r²SCAN": 1.79, "PBEsol": 1.48, "RPBE": 1.83}, "r²SCAN's_range": [0.76, 3.35], "r²SCAN's_standard_error": 0.44, "methods'_agreement_beyond_0.05_eV": {"on_each_member's_sign": {"agree": 6, "disagree": 0}, "on_each_pair's_order": {"agree": 12, "disagree": 1, "too_close_to_tell": 2}}}, "barrier_eV": {"count": 5, "mean": {"r²SCAN": 2.65, "PBEsol": 2.83, "RPBE": 2.51}, "r²SCAN's_range": [1.93, 3.64], "r²SCAN's_standard_error": 0.3, "methods'_agreement_beyond_0.05_eV": {"on_each_member's_sign": {"agree": 5, "disagree": 0}, "on_each_pair's_order": {"agree": 10, "disagree": 0}}}, "top_over_the_element_eV": {"count": 5, "mean": {"r²SCAN": 4.28, "PBEsol": 4.12, "RPBE": 4.18}, "r²SCAN's_range": [2.94, 5.28], "r²SCAN's_standard_error": 0.44, "methods'_agreement_beyond_0.05_eV": {"on_each_member's_sign": {"agree": 5, "disagree": 0}, "on_each_pair's_order": {"agree": 9, "disagree": 1}}}}, "voids": [{"cell": 1, "solution_energy_eV": {"r²SCAN": 2.23, "PBEsol": 1.93, "RPBE": 2.27}, "barrier_eV": {"r²SCAN": 2.89, "PBEsol": 3.22, "RPBE": 2.82}, "top_over_the_element_eV": {"r²SCAN": 5.12, "PBEsol": 5.15, "RPBE": 5.09}, "end_over_start_eV": {"r²SCAN": 0.72, "PBEsol": 1.0, "RPBE": 0.8}, "log10_of_the_hop's_rate_per_s": {"100 °C": {"r²SCAN": -26.2, "PBEsol": -30.6, "RPBE": -25.2, "spread": 5.4}, "400 °C": {"r²SCAN": -8.5, "PBEsol": -11.0, "RPBE": -8.0, "spread": 3.0}}, "in_r²SCAN": {"start's_distance_from_the_void_Å": 1.2, "at_the_start": {"neighbours": {"C": {"count": 5, "shortest_Å": 2.6, "mean_Å": 2.88}, "Mo": {"count": 14, "shortest_Å": 2.57, "mean_Å": 3.27}}, "charge_e": 0.97, "volume_Å³": 18.4, "moment_μB": 0.0, "atoms_near": "Mo -0.37 -2.30 1.09; C 2.08 0.98 1.21; Mo 0.77 2.51 -0.02; C -2.75 0.78 0.14; Mo 2.03 -1.32 -1.59; C 0.49 -0.89 2.75; C 2.36 0.75 -1.58; Mo -2.04 0.47 -2.19; Mo -1.56 1.83 1.92; C -1.31 -2.57 -1.12; Mo -2.91 -1.21 0.39; Mo 2.30 -1.48 1.71; Mo 1.00 1.36 2.93; Mo -0.43 -1.70 -2.92; Mo -1.58 -0.66 3.08; Mo 1.16 0.91 -3.25"}, "host_atoms_displaced_over_1_Å_at_the_start": {"C": 2, "Mo": 2}, "rise_in_the_cell's_pressure_on_insertion_GPa": 4.57, "estimated_change_at_a_relaxed_volume_eV": {"solution_energy": -0.31, "barrier": -0.35}, "at_the_top": {"neighbours": {"C": {"count": 4, "shortest_Å": 2.45, "mean_Å": 2.89}, "Mo": {"count": 13, "shortest_Å": 2.52, "mean_Å": 3.22}}, "charge_e": 0.93, "volume_Å³": 18.9, "moment_μB": 0.0, "atoms_near": "C 1.73 1.70 -0.36; Mo -0.45 -2.04 -1.40; C -0.99 -1.37 2.08; Mo 2.19 -1.66 -0.08; Mo 0.63 2.39 1.41; Mo -2.16 1.96 0.19; Mo -2.48 -0.17 1.67; Mo 0.28 2.70 -1.55; C -1.32 1.74 2.31; C -2.57 1.09 -1.67; Mo 3.09 0.69 0.94; Mo -3.00 -0.86 -1.20; Mo -0.37 0.17 3.44; Mo 1.54 -0.96 -3.06; Mo -1.81 -2.95 0.93; Mo 0.59 -2.40 2.59"}, "moving_most_across_the_top": "C, 4.5 Å from the guest", "at_the_end": {"neighbours": {"C": {"count": 3, "shortest_Å": 2.63, "mean_Å": 2.94}, "Mo": {"count": 16, "shortest_Å": 2.56, "mean_Å": 3.33}}, "charge_e": 0.9, "volume_Å³": 19.3, "moment_μB": 0.0}, "jump_Å": 2.03, "neighbours_left_behind": 7, "other_atoms_that_moved_over_1_Å": ["Mo 2.5", "C 2.3", "C 1.2", "C 1.1"], "band": [[0.0, 0.0], [0.1, 0.19], [0.2, 0.55], [0.2, 1.73], [1.2, 2.7], [1.8, 2.94], [2.1, 2.64], [2.4, 1.86], [2.4, 1.14], [2.1, 0.53], [2.0, 0.8]], "band's_warnings": ["neb_end_point"], "other_bands'_tops_eV": ["3.10 (to no well)", "3.38 (unfinished)"], "moved_with_spin": false, "rise_in_the_cell's_pressure_from_start_to_top_GPa": 2.06}}, {"cell": 1, "solution_energy_eV": {"r²SCAN": 3.35, "PBEsol": 3.18, "RPBE": 3.37}, "barrier_eV": {"r²SCAN": 1.93, "PBEsol": 1.86, "RPBE": 1.85}, "top_over_the_element_eV": {"r²SCAN": 5.28, "PBEsol": 5.04, "RPBE": 5.21}, "end_over_start_eV": {"r²SCAN": 1.03, "PBEsol": 0.79, "RPBE": 0.92}, "log10_of_the_hop's_rate_per_s": {"100 °C": {"r²SCAN": -13.2, "PBEsol": -12.2, "RPBE": -12.1, "spread": 1.1}, "400 °C": {"r²SCAN": -1.3, "PBEsol": -0.8, "RPBE": -0.7, "spread": 0.6}}, "in_r²SCAN": {"start's_distance_from_the_void_Å": 0.5, "at_the_start": {"neighbours": {"C": {"count": 4, "shortest_Å": 2.43, "mean_Å": 2.72}, "Mo": {"count": 13, "shortest_Å": 2.68, "mean_Å": 3.11}}, "charge_e": 0.79, "volume_Å³": 17.1, "moment_μB": 0.0, "atoms_near": "C -0.11 2.40 -0.31; Mo -1.21 -2.38 0.18; C -0.20 -1.63 2.12; C 1.41 -2.07 -0.97; Mo 2.31 -0.13 -1.39; Mo 1.05 0.12 2.53; Mo -1.85 -0.01 2.08; Mo -0.16 -1.50 -2.35; Mo -2.23 1.81 -0.43; Mo 0.34 1.98 -2.28; Mo 1.79 -2.23 1.16; C -2.81 -1.19 0.49; Mo 1.92 2.42 0.37; Mo -0.69 2.78 1.69; Mo -3.03 -0.78 -1.68"}, "host_atoms_displaced_over_1_Å_at_the_start": {"C": 1}, "rise_in_the_cell's_pressure_on_insertion_GPa": 5.4, "estimated_change_at_a_relaxed_volume_eV": {"solution_energy": -0.44, "barrier": 0.02}, "at_the_top": {"neighbours": {"C": {"count": 3, "shortest_Å": 2.44, "mean_Å": 2.92}, "Mo": {"count": 14, "shortest_Å": 2.5, "mean_Å": 3.26}}, "charge_e": 0.75, "volume_Å³": 18.6, "moment_μB": 0.0}, "moving_most_across_the_top": "C, 2.4 Å from the guest", "at_the_end": {"neighbours": {"C": {"count": 3, "shortest_Å": 2.68, "mean_Å": 2.8}, "Mo": {"count": 15, "shortest_Å": 2.58, "mean_Å": 3.27}}, "charge_e": 0.79, "volume_Å³": 18.2, "moment_μB": 0.0}, "jump_Å": 2.78, "neighbours_left_behind": 8, "other_atoms_that_moved_over_1_Å": ["Mo 2.0", "Mo 1.9", "Mo 1.7", "Mo 1.3", "C 1.1"], "band": [[0.0, 0.0], [0.2, 0.34], [0.4, 0.51], [1.3, 1.51], [1.6, 1.14], [1.9, 1.81], [2.6, 1.69], [2.7, 1.15], [2.6, 0.77], [2.8, 1.03], [2.8, 1.26]], "band's_warnings": ["neb_end_point"], "other_bands'_tops_eV": ["2.71"], "moved_with_spin": false, "rise_in_the_cell's_pressure_from_start_to_top_GPa": -0.13}}, {"cell": 2, "took_the_site_of_a_host_atom": "Mo", "solution_energy_eV": {"r²SCAN": 1.02, "PBEsol": 0.46, "RPBE": 0.91}, "barrier_eV": {"r²SCAN": 2.6, "PBEsol": 2.75}, "top_over_the_element_eV": {"r²SCAN": 3.62, "PBEsol": 3.21, "RPBE": 3.37}, "end_over_start_eV": {"r²SCAN": 0.51, "PBEsol": 0.79, "RPBE": 0.48}, "log10_of_the_hop's_rate_per_s": {"100 °C": {"r²SCAN": -22.2, "PBEsol": -24.2, "RPBE": -20.3, "spread": 3.9}, "400 °C": {"r²SCAN": -6.3, "PBEsol": -7.4, "RPBE": -5.3, "spread": 2.1}}, "host_settled_in_another_run_by_eV": {"r²SCAN": 0.15}, "in_r²SCAN": {"start's_distance_from_the_void_Å": 1.8, "at_the_start": {"neighbours": {"C": {"count": 4, "shortest_Å": 2.57, "mean_Å": 2.8}, "Mo": {"count": 16, "shortest_Å": 2.73, "mean_Å": 3.44}}, "charge_e": 1.2, "volume_Å³": 19.4, "moment_μB": 0.0, "atoms_near": "C 1.90 -1.58 -0.72; Mo 1.76 1.95 0.73; C 0.09 1.24 2.57; C 1.79 1.62 -1.58; C -0.49 -0.02 -2.85; Mo -2.14 0.97 -1.77; Mo -2.50 -1.58 -0.03; Mo -1.30 -0.45 2.65; Mo 1.60 -0.55 -2.69; Mo 2.82 -1.20 1.28; Mo -1.58 -1.76 -2.38; Mo 3.28 0.19 -0.93; Mo 1.14 -3.24 0.58; C 0.13 3.44 0.66"}, "host_atoms_displaced_over_1_Å_at_the_start": {"C": 6, "Mo": 3}, "rise_in_the_cell's_pressure_on_insertion_GPa": 5.14, "estimated_change_at_a_relaxed_volume_eV": {"solution_energy": -0.44, "barrier": -0.23}, "at_the_top": {"neighbours": {"C": {"count": 3, "shortest_Å": 2.95, "mean_Å": 3.02}, "Mo": {"count": 15, "shortest_Å": 2.81, "mean_Å": 3.33}}, "charge_e": 1.02, "volume_Å³": 19.9, "moment_μB": 0.0, "atoms_near": "Mo 2.75 0.33 0.47; Mo 1.54 -2.44 -0.12; Mo -1.82 1.11 1.96; Mo -2.86 -0.10 -0.44; C 1.93 0.26 -2.22; C 1.83 0.14 2.36; C -0.50 -3.01 0.52; Mo 0.55 -1.26 -2.79; Mo 0.52 1.69 -2.60; Mo -2.22 -1.90 1.50; C -0.37 2.71 1.87; Mo 0.85 3.22 0.07; Mo -1.42 -2.79 -1.26; Mo 0.11 -0.36 3.41"}, "moving_most_across_the_top": "Mo, 2.9 Å from the guest", "at_the_end": {"neighbours": {"C": {"count": 3, "shortest_Å": 2.62, "mean_Å": 2.76}, "Mo": {"count": 14, "shortest_Å": 2.86, "mean_Å": 3.32}}, "charge_e": 1.27, "volume_Å³": 19.7, "moment_μB": 0.0}, "jump_Å": 2.01, "neighbours_left_behind": 10, "other_atoms_that_moved_over_1_Å": ["C 2.1", "Mo 1.8", "Mo 1.3", "Mo 1.3", "C 1.3", "C 1.3"], "band": [[0.0, 0.0], [0.0, 0.19], [0.1, 0.71], [0.6, 1.6], [1.0, 2.24], [1.4, 2.56], [1.8, 2.62], [1.8, 2.43], [1.8, 2.13], [2.0, 1.53], [2.0, 0.75]], "proposed_paths_that_gave_no_band": 1, "moved_with_spin": false, "rise_in_the_cell's_pressure_from_start_to_top_GPa": 1.24}}, {"cell": 2, "no_barrier": "The search confirmed no path to another well. That sets no bound on its barrier.", "solution_energy_eV": {"r²SCAN": 2.57, "PBEsol": 2.48, "RPBE": 2.62}, "in_r²SCAN": {"start's_distance_from_the_void_Å": 1.3, "at_the_start": {"neighbours": {"C": {"count": 6, "shortest_Å": 2.5, "mean_Å": 2.78}, "Mo": {"count": 15, "shortest_Å": 2.88, "mean_Å": 3.32}}, "charge_e": 1.31, "volume_Å³": 18.1, "moment_μB": 0.0, "atoms_near": "C -0.96 1.95 -1.25; C 0.73 -2.22 1.13; C -1.01 -0.50 -2.45; C 1.58 -1.77 -1.45; Mo -1.29 -1.98 1.65; C -0.18 -0.42 2.93; Mo 0.55 2.92 -0.11; Mo 0.02 -2.90 -0.65; Mo 1.26 1.49 2.36; Mo 0.20 1.21 -2.85; C -0.68 2.49 1.82; Mo -1.72 0.83 2.56; Mo 2.71 -1.73 0.39; Mo -2.60 0.76 -1.81; Mo 2.77 -0.25 -2.08; Mo -3.43 -0.12 0.64; Mo 3.04 1.85 -0.40"}, "host_atoms_displaced_over_1_Å_at_the_start": {"C": 1, "Mo": 5}, "rise_in_the_cell's_pressure_on_insertion_GPa": 6.29, "estimated_change_at_a_relaxed_volume_eV": {"solution_energy": -0.58}}}, {"cell": 3, "took_the_site_of_a_host_atom": "Mo", "doubts": ["Some of these results are doubtful; see the notes after them."], "solution_energy_eV": {"r²SCAN": 0.76, "PBEsol": 0.32, "RPBE": 0.89}, "barrier_eV": {"r²SCAN": 2.18, "PBEsol": 2.61, "RPBE": 1.93}, "top_over_the_element_eV": {"r²SCAN": 2.94, "PBEsol": 2.93, "RPBE": 2.81}, "end_over_start_eV": {"r²SCAN": 2.11, "PBEsol": 2.61, "RPBE": 1.89}, "log10_of_the_hop's_rate_per_s": {"100 °C": {"r²SCAN": -16.5, "PBEsol": -22.4, "RPBE": -13.1, "spread": 9.3}, "400 °C": {"r²SCAN": -3.1, "PBEsol": -6.4, "RPBE": -1.3, "spread": 5.1}}, "in_r²SCAN": {"start's_distance_from_the_void_Å": 2.9, "at_the_start": {"neighbours": {"C": {"count": 5, "shortest_Å": 2.54, "mean_Å": 2.8}, "Mo": {"count": 13, "shortest_Å": 2.73, "mean_Å": 3.29}}, "charge_e": 1.29, "volume_Å³": 18.8, "moment_μB": 0.0, "atoms_near": "C 2.47 -0.03 -0.60; C -1.94 -0.32 -1.84; Mo -1.90 -1.96 -0.10; C 1.07 1.21 2.33; C 0.14 -2.73 -0.97; Mo 0.46 2.93 -0.31; C 0.05 1.97 -2.34; Mo -0.73 2.24 1.96; Mo 2.74 1.27 1.03; Mo 1.99 -1.34 -2.14; Mo 0.42 -3.07 1.13; Mo 1.89 -0.74 2.64; Mo -2.03 1.85 -1.90; C -1.50 0.34 3.00; Mo 2.14 1.47 -2.16; Mo -0.41 0.08 -3.40; Mo -3.07 0.10 1.66; Mo -1.22 -1.75 2.87"}, "host_atoms_displaced_over_1_Å_at_the_start": {"C": 3, "Mo": 2}, "rise_in_the_cell's_pressure_on_insertion_GPa": 3.65, "estimated_change_at_a_relaxed_volume_eV": {"solution_energy": -0.19, "barrier": -0.6}, "at_the_top": {"neighbours": {"C": {"count": 4, "shortest_Å": 2.6, "mean_Å": 2.78}, "Mo": {"count": 15, "shortest_Å": 2.92, "mean_Å": 3.4}}, "charge_e": 1.35, "volume_Å³": 19.4, "moment_μB": 0.0, "atoms_near": "C -1.69 -1.97 0.21; C 0.96 0.79 -2.36; C 0.49 -2.02 -1.85; Mo -0.71 -0.40 -2.80; C 2.98 0.07 0.70; Mo 1.93 -1.63 1.74; Mo 0.46 2.66 -1.47; Mo 0.82 2.52 1.69; Mo 0.08 0.13 3.27; Mo 0.05 -3.27 -0.26; Mo -3.15 -0.39 1.01; Mo -1.30 -2.23 2.22; Mo 3.12 -0.95 -1.00; Mo -2.05 1.66 2.19; Mo 2.76 2.10 0.04"}, "moving_most_across_the_top": "C, 2.8 Å from the guest", "at_the_end": {"neighbours": {"C": {"count": 4, "shortest_Å": 2.63, "mean_Å": 2.76}, "Mo": {"count": 15, "shortest_Å": 2.94, "mean_Å": 3.43}}, "charge_e": 1.37, "volume_Å³": 19.6, "moment_μB": 0.0}, "jump_Å": 2.49, "neighbours_left_behind": 6, "other_atoms_that_moved_over_1_Å": ["C 2.8", "Mo 1.9", "Mo 1.9", "C 1.3"], "band": [[0.0, 0.0], [0.1, 0.23], [0.5, 0.84], [0.8, 1.05], [1.6, 1.2], [1.9, 1.76], [1.9, 1.91], [2.0, 2.24], [2.2, 2.43], [2.3], [2.5, 2.36]], "moved_with_spin": false, "rise_in_the_cell's_pressure_from_start_to_top_GPa": 3.68}, "notes_on_the_results": {"doubts": ["The guest was still finding lower places when its search ended, so fewer ways out of the last were tried."]}}, {"cell": 3, "took_the_site_of_a_host_atom": "Mo", "solution_energy_eV": {"r²SCAN": 0.78, "PBEsol": 0.53, "RPBE": 0.91}, "barrier_eV": {"r²SCAN": 3.64, "PBEsol": 3.73, "RPBE": 3.48}, "top_over_the_element_eV": {"r²SCAN": 4.42, "PBEsol": 4.26, "RPBE": 4.39}, "end_over_start_eV": {"r²SCAN": 3.15, "PBEsol": 3.2, "RPBE": 2.93}, "log10_of_the_hop's_rate_per_s": {"100 °C": {"r²SCAN": -36.2, "PBEsol": -37.5, "RPBE": -34.2, "spread": 3.3}, "400 °C": {"r²SCAN": -14.1, "PBEsol": -14.8, "RPBE": -12.9, "spread": 1.9}}, "in_r²SCAN": {"start's_distance_from_the_void_Å": 1.7, "at_the_start": {"neighbours": {"C": {"count": 4, "shortest_Å": 2.58, "mean_Å": 2.68}, "Mo": {"count": 15, "shortest_Å": 2.84, "mean_Å": 3.27}}, "charge_e": 1.23, "volume_Å³": 17.7, "moment_μB": 0.0, "atoms_near": "C 0.03 2.49 0.69; C -1.96 -0.02 1.80; C 2.69 -0.14 0.46; C -1.81 0.72 -1.95; Mo -1.53 -1.54 -1.82; Mo 2.35 0.44 -1.63; Mo -0.01 0.09 3.00; Mo 2.24 1.78 1.03; Mo 0.03 -3.15 0.26; Mo 1.96 -1.48 2.09; Mo 0.97 -1.58 -2.64; Mo -2.28 -2.04 1.05; Mo 1.01 2.83 -1.22; Mo -3.23 0.22 -0.30; Mo -1.90 2.10 1.69; Mo -1.68 2.67 -0.99; C -0.02 -2.37 2.41; Mo -0.01 1.18 -3.30"}, "host_atoms_displaced_over_1_Å_at_the_start": {"Mo": 2}, "rise_in_the_cell's_pressure_on_insertion_GPa": 4.26, "estimated_change_at_a_relaxed_volume_eV": {"solution_energy": -0.26, "barrier": -0.23}, "at_the_top": {"neighbours": {"C": {"count": 4, "shortest_Å": 2.71, "mean_Å": 2.91}, "Mo": {"count": 14, "shortest_Å": 2.45, "mean_Å": 3.32}}, "charge_e": 0.95, "volume_Å³": 19.3, "moment_μB": 0.0, "atoms_near": "Mo 2.09 1.04 -0.74; Mo -2.18 -1.22 -0.79; C -2.16 1.27 -1.04; C 2.37 0.42 1.27; Mo -0.48 0.68 2.73; C -0.76 -2.86 -0.64; Mo -0.45 -2.59 1.51; Mo -0.42 1.94 -2.32; C -0.42 2.63 1.74; Mo 3.05 -1.35 0.36; Mo 0.60 3.40 -0.12; Mo 1.70 -0.72 2.92; C 2.26 -2.39 -1.22; Mo 1.83 2.26 1.97; Mo 0.86 -0.27 -3.44; C 1.87 -2.45 1.83"}, "moving_most_across_the_top": "the guest", "at_the_end": {"neighbours": {"C": {"count": 5, "shortest_Å": 2.54, "mean_Å": 2.81}, "Mo": {"count": 12, "shortest_Å": 2.5, "mean_Å": 3.2}}, "charge_e": 1.02, "volume_Å³": 18.3, "moment_μB": 0.0}, "jump_Å": 2.48, "neighbours_left_behind": 10, "other_atoms_that_moved_over_1_Å": ["Mo 2.5", "Mo 2.4", "Mo 2.1"], "band": [[0.0, 0.0], [0.1, 0.07], [0.1, 0.26], [0.2, 0.84], [0.2, 1.89], [0.3, 2.58], [0.8, 3.24], [1.3, 3.39], [1.8, 3.15], [2.2, 2.86], [2.5, 2.73]], "other_bands'_tops_eV": ["3.35 (to no well)"], "moved_with_spin": false, "rise_in_the_cell's_pressure_from_start_to_top_GPa": 1.55}}], "run_times": ["a search for paths on the learned potential PET-MAD-S 1.6 (109 atoms): 6,869 s on 16 vCPUs (AMD EPYC).", "r²SCAN relaxations and elastic bands in our DFT code, for a guest in a void, 9 runs (109 atoms): 17 to 169 s each on one H100.", "searches for saddles and their ends with a learned potential, and not DFT, 8 runs (109 atoms): 2 to 84 s each on one shared H100.", "searches for lower electronic states, and single points in r²SCAN, PBEsol and RPBE, in our DFT code, 8 runs (108 to 109 atoms): 29 to 95 s each on one H100.", "a search for paths on the learned potential PET-MAD-S 1.6, 4 runs (109 atoms): 787 to 3,114 s each on 4 vCPUs (AMD EPYC).", "r²SCAN relaxation of an element's crystal in our DFT code (4 atoms): 338 s on 8 vCPUs (AMD EPYC).", "PBEsol relaxation of an element's crystal in our DFT code (4 atoms): 19 s on 8 vCPUs (AMD EPYC).", "RPBE relaxation of an element's crystal in our DFT code (4 atoms): 20 s on 8 vCPUs (AMD EPYC).", "searches for lower electronic states, and single points in r²SCAN, PBEsol and RPBE, in our DFT code (108 atoms): 27 s on one H200."]}